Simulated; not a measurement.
{"formula": "IrPSeS3", "space_group": "C2/m", "property": "one free layer's structure and bands, and the energy to peel it off the crystal", "method": {"name": "r²SCAN+rVV10, with HSE06 for the gap that is marked so", "program": "dft", "known_error": "In our tests its exfoliation energies lay within the wide scatter of measurements for three crystals and 35% under the one measurement for a fourth, the gaps of 11 monolayers were on average a fifth narrower than tunnelling spectra give on a substrate (which itself narrows them), and the ionisation energies of three dichalcogenides were within 0.15 eV of the usual values on a substrate, so that with the narrow gaps their affinities came out 0.4 to 0.6 eV too large, while wide-gap BN's ionisation energy was 1.5 eV too small. Those tests were all without HSE06."}, "notes": ["Here k is in the reciprocal vectors of the layer's cell.", "The layer's other figures leave out spin–orbit coupling.", "The shortest contact between the crystal's layers is Se–S.", "The layer was relaxed with about 14 Å of vacuum between its images, keeping its symmetry, and wasn't tested for distortions or unstable vibrations. Its cell is converged to about 0.3% by its stress, with any steps made between relaxations in fixed cells.", "The space group and the ground state are the bulk crystal's, as are the sizes of the errors in the later notes, though their warnings about the method hold for the layer too.", "The remaining notes are on the crystal's structure and ground state.", "The gap in r²SCAN+rVV10 is typically 20 to 30% too narrow, by our tests."], "caution": "Some of these results are doubtful; see the notes after them.", "values": {"exfoliation_energy_meV_per_Å2": 18.4, "exfoliation_energy_meV_per_atom": 65, "layer_band_gap_eV": 1.7, "layer_gap_is_direct": null, "layer_least_direct_gap_eV": 1.79, "layer_least_direct_gap_at": "a point near k = (0.41, 0.16)", "layer_band_gap_hse06_eV": 2.52, "layer_band_gap_with_spin_orbit_eV": 1.69, "layer_ionisation_energy_eV": 5.94, "layer_electron_affinity_eV": 4.24, "layer_magnetic_order": "none", "layer_thickness_between_outermost_nuclei_Å": 3.23, "layer_strain_when_freed_percent": {"least": -0.5, "greatest": 0.3}, "layer_spacing_in_the_crystal_Å": 5.88, "shortest_contact_between_layers_Å": 3.63}, "structure": {"free_layer": {"layer_group_in_its_standard_setting": "c2/m11", "cell": {"a": 6.829, "b": 6.829, "gamma": 114.85}, "columns": ["element", "x", "y", "height_Å"], "atoms": [["Ir", 0.243, 0.243, 0.0], ["Ir", 0.757, 0.757, 0.0], ["P", 0.7884, 0.2116, -0.828], ["P", 0.2116, 0.7884, 0.828], ["Se", 0.5935, 0.4066, -1.226], ["Se", 0.4066, 0.5935, 1.226], ["S", 0.0848, 0.3898, -1.616], ["S", 0.6102, 0.9152, -1.616], ["S", 0.1069, 0.8931, -0.966], ["S", 0.8931, 0.1069, 0.966], ["S", 0.3898, 0.0848, 1.616], ["S", 0.9152, 0.6102, 1.616]], "relaxed_in": "r²SCAN+rVV10"}, "bulk_crystal": {"cell": {"a": 11.474, "b": 7.393, "c": 5.896, "beta": 93.92}, "sites": [["Ir", "4g", 0, 0.2427, 0], ["P", "4i", 0.2068, 0, 0.8589], ["Se", "4i", 0.4001, 0, 0.7933], ["S", "4i", 0.1129, 0, 0.1641], ["S", "8j", 0.1431, 0.2364, 0.7251]], "relaxed_in": "r²SCAN+rVV10", "starting_structure": "a calculated one from the Open Quantum Materials Database"}}, "ground_state": {"method": "r²SCAN+rVV10", "program": "dft", "energy_above_hull_meV_per_atom": 97, "magnetic_order": "none"}, "notes_on_the_results": {"notes": ["The layer's gap comes out indirect, with its valence top at a point near k = (0.28, 0.28) and its conduction bottom at k = (0.5, 0), but by under 0.1 eV, too little for the method to settle.", "In HSE06, by the DFT code, at the same positions and without spin–orbit coupling, the layer's gap is 2.52 eV, direct or nearly so. The crystal's gap in HSE06 is 2.35 eV.", "In the DFT code's r²SCAN+rVV10, the layer's gap is 1.69 eV with spin–orbit coupling and 1.70 eV without."]}, "run_times": {"this_property": ["r²SCAN+rVV10 single point, 7 runs (12 atoms): from 10 s to 17 s (both of those: 80 k-points) on 4 vCPUs (AMD EPYC), summing to 92 s.", "r²SCAN+rVV10 single point, 5 runs (12 atoms, 80 k-points): 5 to 9 s each on 16 vCPUs (AMD EPYC), summing to 37 s.", "r²SCAN+rVV10 relaxation in a fixed cell, 4 runs (12 atoms, 16 k-points, cell with vacuum): from 10 s to 12 s (both of those: 6 steps) on 16 vCPUs (AMD EPYC), summing to 45 s.", "r²SCAN+rVV10 single point with band energies, 9 runs (12 atoms, 16 k-points, cell with vacuum): from 8 s (bands at 17 k-points) to 18 s (bands at 51 k-points) on 16 vCPUs (AMD EPYC), summing to 1.9 min.", "HSE06 single point with band energies (12 atoms, 16 k-points, bands at 5 k-points, cell with vacuum): 25 s on 32 vCPUs (AMD EPYC).", "HSE06 single point with band energies (12 atoms, 36 k-points, bands at 7 k-points): 15 s on 16 vCPUs (AMD EPYC).", "r²SCAN+rVV10+SOC single point with band energies (12 atoms, 9 k-points, bands at 13 k-points, cell with vacuum): 15 s on 16 vCPUs (AMD EPYC).", "Together these used 79 vCPU-minutes."]}}